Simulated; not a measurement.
{"formula": "Fe3Ni", "space_group": "P4/mmm", "property": "magnetic ground state among collinear orders", "method": {"name": "r²SCAN", "program": "dft", "known_error": "On metals of V to Ni other than oxides and halides in our tests, it told rightly whether a magnet has a net moment or is an antiferromagnet in 82 of 96, made strong magnets' net moments 14% too large on average, and gave moments to 13 of 22 that have no magnetic order. Its competing phases and elements may have used any of our builds. Put on one zero, their energies agreed within 0.13 meV per atom in nine of ten, but about one magnetic run in fifty ended in another state."}, "notes": ["The moments are spins alone, and a site's is that within a sphere whose radius is about 0.4 of its atom's shortest bond.", "A label such as Fe1 counts that element's sites, in the structure's order.", "Moments that are too large can reverse the polarisation's sign, as they do in iron.", "r²SCAN puts the magnetic metals Cr, Fe and Co too low in energy beside many of their compounds, so one that has been made can seem unstable, most of all where that element is among its competing phases.", "In our tests r²SCAN made most magnetic metals' net moments too large, a few by over half. A weak moment can be several times too large, and even a large one may not be real."], "caution": "Some of these results are doubtful; see the notes after them.", "structure": {"cell": {"a": 2.854, "c": 5.693}, "sites": [["Fe", "1a", 0, 0, 0], ["Fe", "2h", 0.5, 0.5, 0.2494], ["Ni", "1b", 0, 0, 0.5]], "relaxed_in": "r²SCAN", "starting_structure": "a calculated one from the Alexandria database"}, "values": {"magnetic_order": "ferromagnetic", "kind_of_order_is_decided_in_this_method": true, "net_moment_μB_per_formula_unit": 9.28, "magnetisation_T": 2.33, "site_moments_μB": {"Fe1": 2.68, "Fe2": 3.02, "Ni": 0.96}, "spin_polarisation_at_fermi_level_percent": -64, "list_of_orders": [{"order": "parallel spins", "energy_meV_per_magnetic_atom": 0}, {"order": "spins opposed in none of the Fe1–Fe2 pairs at 2.47 Å, 1/6 of the Fe2–Fe2 pairs at 2.85 Å and none of the Fe1–Fe1 pairs at 2.85 Å", "energy_meV_per_magnetic_atom": 55}, {"order": "spins opposed in 1/4 of the Fe1–Fe2 pairs at 2.47 Å, 1/3 of the Fe2–Fe2 pairs at 2.85 Å and half of the Fe1–Fe1 pairs at 2.85 Å", "energy_meV_per_magnetic_atom": 150}, {"order": "spins opposed in all of the Fe1–Fe2 pairs at 2.47 Å, 1/6 of the Fe2–Fe2 pairs at 2.85 Å and none of the Fe1–Fe1 pairs at 2.85 Å", "energy_meV_per_magnetic_atom": 417}]}, "ground_state": {"method": "r²SCAN", "program": "dft", "energy_above_hull_meV_per_atom": 27}, "notes_on_the_results": {"notes": ["By their coarse meshes of k-points, the list's energies can be several meV off.", "The polarisation is averaged over about 0.1 eV, and is negative since it favours the minority spin.", "This is the lowest state found from 16 collinear starts. The list's distances and energies, per Fe or Ni atom, are from rougher runs with fewer k-points, on the structure relaxed from parallel spins. With the two compared states relaxed and with the full k-points, the best other state lies 53 meV per Fe or Ni atom higher. The list leaves out further states, from +217 up."]}}